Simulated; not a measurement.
{"formula": "YNp2O6", "space_group": "P-1", "property": "electric field gradients and quadrupole couplings", "method": {"name": "r²SCAN+U (U = 1 eV on Np)", "program": "dft", "known_error": "In our tests on 74 crystals, none a known magnet or with a U, 83 quadrupole couplings lay typically 10% from the measured ones, but small ones can be far off, and in four salts with nearly degenerate d orbitals Fe's Mössbauer splittings were mostly 1.6 to 3 times too large."}, "notes": ["The gradients are for atoms at rest. Vzz is the tensor's principal value of largest size. A coupling is the size of eQVzz/h, for the isotope's tabulated quadrupole moment Q (Stone, IAEA, INDC(NDS)-0833, 2021). A site's number counts its element's sites in the structure's order.", "Spin–orbit coupling is left out, which can move the gradients at and beside Np. In our tests it moved some heavy elements' by next to nothing, and Bi's in Bi₂Se₃ by over half.", "The gradients are those of the magnetic state, whose order, uneven filling of the orbitals or slight distortion can give a site a gradient or an asymmetry that the structure's symmetry forbids. Where it makes a site's atoms differ, the largest is given. An NQR line leaves out the hyperfine field of that order, which would split it.", "The remaining notes are on the crystal's structure and ground state.", "The ground state's moments on neptunium are the spins alone, without the orbital moments that spin–orbit coupling brings. The real moments on neptunium, and their order, may be quite different, or they may vanish.", "With spin–orbit coupling a gap in r²SCAN+U is usually too narrow, so it needn't be nearer the real one than the gap without.", "r²SCAN+U can choose the wrong magnetic order, or give one to a crystal that really has none.", "With a U, an order of the f orbitals can distort a crystal far more than it really does."], "caution": "Some of these results are doubtful; see the notes after them.", "structure": {"cell": {"a": 3.87, "b": 6.711, "c": 9.018, "alpha": 90.31, "beta": 90.72, "gamma": 91.06}, "sites": [["Y", "1a", 0, 0, 0], ["Y", "1e", 0.5, 0.5, 0], ["Np", "2i", 0.0043, 0.3313, 0.6684], ["Np", "2i", 0.4952, 0.8354, 0.6711], ["O", "2i", 0.0148, 0.0009, 0.7414], ["O", "2i", 0.0147, 0.6611, 0.1011], ["O", "2i", 0.0216, 0.3334, 0.4282], ["O", "2i", 0.478, 0.498, 0.7335], ["O", "2i", 0.4804, 0.8328, 0.4103], ["O", "2i", 0.4911, 0.1737, 0.0857]], "relaxed_in": "r²SCAN+U (U = 1 eV on Np)", "starting_structure": "a calculated one from the Alexandria database"}, "values": {"sites": {"Y1": {"Vzz_1e21_V_per_m2": 5.82, "asymmetry": 0.77}, "Y2": {"Vzz_1e21_V_per_m2": -5.06, "asymmetry": 0.46}, "Np1": {"Vzz_1e21_V_per_m2": null}, "Np2": {"Vzz_1e21_V_per_m2": null}, "O1": {"Vzz_1e21_V_per_m2": 1.38, "asymmetry": 0.52, "Vzz_axis": "at 72° to its shortest bond (to Np)", "isotope": "17O", "quadrupole_coupling_size_MHz": 0.853, "highest_NQR_line_MHz": 0.244}, "O2": {"Vzz_1e21_V_per_m2": 1.98, "asymmetry": 0.55, "Vzz_axis": "at 12° to its shortest bond (to Np)", "isotope": "17O", "quadrupole_coupling_size_MHz": 1.22, "highest_NQR_line_MHz": 0.349}, "O3": {"Vzz_1e21_V_per_m2": 2.38, "asymmetry": 0.54, "Vzz_axis": "towards a neighbouring Np", "isotope": "17O", "quadrupole_coupling_size_MHz": 1.47, "highest_NQR_line_MHz": 0.42}, "O4": {"Vzz_1e21_V_per_m2": -1.65, "asymmetry": 0.69, "Vzz_axis": "at 89° to its shortest bond (to Np)", "isotope": "17O", "quadrupole_coupling_size_MHz": 1.02, "highest_NQR_line_MHz": 0.284}, "O5": {"Vzz_1e21_V_per_m2": 1.17, "asymmetry": 0.75, "Vzz_axis": "at 24° to its shortest bond (to Np)", "isotope": "17O", "quadrupole_coupling_size_MHz": 0.721, "highest_NQR_line_MHz": 0.199}, "O6": {"Vzz_1e21_V_per_m2": -0.85, "asymmetry": 0.75, "Vzz_axis": "at 67° to its shortest bond (to Np)", "isotope": "17O", "quadrupole_coupling_size_MHz": 0.525, "highest_NQR_line_MHz": 0.145}}}, "ground_state": {"method": "r²SCAN+U", "program": "dft", "energy_above_hull_meV_per_atom": 19, "magnetic_order": "ferromagnetic"}, "notes_on_the_results": {"notes": ["In 10²¹ V/m², Vzz comes out as +21.8 (asymmetry 0.38) at Np1 and −9.54 (asymmetry 0.88) at Np2. That isn't given as a value, since the f shell may be partly filled, and this calculation can't be relied on for which of its orbitals are filled.", "By Löwdin's projections, O2's p orbital along the axis of Vzz holds 1.55 electrons, and the two across it 1.65 each on average; O3's p orbital along the axis of Vzz holds 1.54 electrons, and the two across it 1.62 each on average; O4's p orbital along the axis of Vzz holds 1.66 electrons, and the two across it 1.59 each on average. These counts move charge from anions to cations, so they compare only between sites with like neighbours, and to about 0.03 electron. In our tests an imbalance of under 0.2 electron followed the gradient poorly.", "Where the asymmetry is near 1, Vzz's sign and axis say little.", "The remaining notes are on the crystal's structure and ground state.", "The crystal's relaxation began in space group P-3m1 with 9 atoms in the primitive cell, and didn't keep that symmetry.", "The electrons with a U may settle in several states, and this is the lowest that a search found in this cell."]}, "run_times": {"this_property": ["r²SCAN+U single point with electric field gradients (36 atoms, 288 k-points, spin-polarised): 10 min on 32 vCPUs (Intel Xeon).", "r²SCAN+U single point (36 atoms, 288 k-points, spin-polarised): 16 min on 32 vCPUs (Intel Xeon).", "Together these used 14 vCPU-hours."]}}